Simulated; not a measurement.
{"material": "amorphous Ge₃₇Ga₁₄Te₄₉", "family": "infrared chalcogenide glasses", "design": {"base": "Te", "second": "Ge", "second_percent": 37, "third": "Ga", "third_percent": 14, "fourth": null, "fourth_percent": 0}, "nominal_atomic_percent": {"Ga": 14.0, "Ge": 37.0, "Te": 49.0}, "method": "One cell of this glass, which learned potentials quenched from the melt and DFT then relaxed. One cell's values scatter about the glass's. The melts were cooled under a load, which was chosen to bring six trial glasses near their measured densities. So fast a quench leaves more disorder than a real glass has, and the composition may really crystallise or unmix. VASP then calculated the cells in r²SCAN+rVV10 at one k-point, without spin. A cell counts as relaxed if no force is over 0.15 eV/Å. A learned potential proposes how the ions follow a strain or a field, and directions in which it slides are pinned. That can leave one cell's modulus a fifth too high. The moduli are Voigt's averages, an upper bound. Neighbours are counted within 0.4 Å of the sum of their covalent radii but not across four-membered rings, and their means are over the atoms. The mean bond length averages each kind of bond's median. The formation energy is from the elements' crystals and molecules, whose runs had their own cutoff and k-meshes, with no correction. The electrons' responses are plain r²SCAN's. The spectrum is of independent electrons on a finer mesh, with the empty bands raised by HSE06's shift. Tauc's line is fitted where α is 100,000 to 400,000 per cm. The index is at 1550 nm, from that spectrum alone. The index leaves out the defects' absorption, below the Tauc gap or under 0.25 eV in r²SCAN. A nearly gapless cell's index can be a fifth from the others'.", "check_against_measurements": {"summary": "Against measurements on chalcogenide films and glasses, this method's mean error, and its root-mean-square error in a change, were: density 3% low and 4% (32 cases, and 1 with no value); Young's modulus 14% low and 20% (32 cases); index 7% high and 11% (18 cases); dielectric constant κ 4% high and 24% (8 cases, and 2 with no value); Tauc gap 22% low and 29% (27 cases). Over amorphous materials of all sorts, they were 1% high and 2% for 50 bond lengths, and 1% high and 13% for 53 coordination numbers. Between like materials the Tauc gap did no better than predicting no change. There were too few cases to judge dielectric constant κ. No formation energy or thermal conductivity was compared.", "properties": {"density": {"bar": "met", "least_change_taken_as_resolved": "10%"}, "Young's modulus": {"bar": "missed, with an error in a change of 20%, against a bar of 13% and 44% for predicting no change", "least_change_taken_as_resolved": "22%"}, "refractive index": {"bar": "missed, with an error in a change of 11%, against a bar of 3.5% and 22% for predicting no change", "least_change_taken_as_resolved": "13%"}, "mean bond length": {"bar": "missed, with an error in a change of 2.7% among films, against a bar of 2% and 22% for predicting no change", "least_change_taken_as_resolved": "4%"}, "mean coordination number": {"bar": "missed, with an error in a change of 13% (15% among films), against a bar of 10% and 69% for predicting no change", "least_change_taken_as_resolved": "17%"}}, "failed": {"Tauc gap, between like materials": "an error in a change of 29%, against a bar of 9% and 24% for predicting no change"}}, "atoms_in_the_cell": {"Ga": 14, "Ge": 37, "Te": 49}, "density_g_per_cm3": 5.448, "youngs_modulus_gpa": 31.345, "mean_coordination": 3.12, "mean_bond_length_angstrom": 2.677, "formation_energy_ev_per_atom": -0.033, "refractive_index": 4.271, "tauc_gap_ev": 0.606, "bulk_modulus_gpa": 22.893, "shear_modulus_gpa": 12.323, "hse06_gap_between_levels_at_gamma_ev": 0.881, "failures": ["It gave no response to a field. Its Born charges missed their sum rule by over 0.1 e an atom, as a stalled run's can, and it is left out."], "structure_from_the_learned_potential": {"cubic_cell_side_angstrom": 14.481, "positions_angstrom": {"Ga": [[5.751, 5.014, 4.474], [2.559, 1.51, 0.645], [14.238, 9.156, 8.68], [8.386, 2.637, 12.015], [8.241, 0.866, 0.765], [14.378, 2.538, 12.217], [5.139, 9.201, 10.461], [12.286, 12.137, 13.632], [9.824, 13.942, 10.323], [2.529, 10.249, 2.485], [12.391, 2.896, 5.816], [2.191, 6.063, 7.641], [7.833, 1.336, 5.772], [10.931, 7.102, 2.542]], "Ge": [[7.983, 0.304, 11.567], [0.031, 4.996, 8.648], [7.354, 8.02, 1.634], [3.307, 1.246, 4.51], [1.182, 1.288, 5.777], [9.364, 4.849, 6.181], [13.042, 9.009, 1.088], [5.473, 8.493, 14.433], [13.009, 13.738, 8.091], [13.468, 11.493, 5.301], [6.497, 9.124, 3.677], [12.428, 3.699, 9.333], [1.211, 2.675, 7.91], [9.622, 11.124, 6.834], [4.117, 9.563, 6.825], [11.016, 7.557, 9.443], [5.823, 11.58, 3.448], [11.363, 12.634, 1.443], [0.291, 10.761, 1.551], [0.314, 6.279, 2.914], [3.871, 5.881, 9.477], [0.225, 9.765, 12.302], [14.391, 3.789, 1.829], [10.916, 5.339, 8.159], [12.3, 5.894, 13.428], [3.774, 3.639, 3.941], [12.297, 1.658, 7.944], [9.35, 6.51, 4.37], [3.727, 6.775, 13.551], [5.005, 3.647, 10.132], [3.093, 2.603, 11.377], [12.392, 11.881, 9.891], [9.729, 8.653, 0.884], [6.688, 12.515, 8.663], [9.037, 8.301, 11.423], [7.405, 6.443, 10.908], [9.114, 14.152, 3.862]], "Te": [[13.864, 1.848, 3.927], [10.137, 2.994, 4.538], [3.424, 11.32, 4.785], [13.006, 5.455, 6.397], [4.332, 11.35, 9.178], [1.521, 8.514, 6.815], [7.582, 5.49, 2.624], [1.123, 1.109, 10.205], [0.576, 11.268, 9.995], [11.857, 9.219, 7.482], [3.856, 2.857, 7.635], [8.235, 8.559, 5.557], [14.409, 1.406, 0.101], [2.922, 14.174, 2.497], [2.943, 7.893, 11.153], [0.551, 12.12, 13.8], [6.774, 9.761, 12.465], [7.148, 12.476, 6.045], [11.414, 13.112, 6.029], [6.129, 0.379, 9.75], [0.753, 13.273, 6.638], [6.883, 4.227, 6.703], [4.859, 0.362, 6.429], [8.427, 3.288, 14.407], [4.036, 0.921, 13.105], [7.596, 13.396, 13.691], [12.123, 13.959, 11.685], [4.576, 10.869, 0.901], [11.762, 4.731, 1.379], [0.498, 7.333, 0.223], [6.785, 0.733, 2.911], [6.034, 7.329, 8.743], [11.955, 9.874, 12.397], [8.552, 4.278, 10.002], [9.763, 1.169, 8.308], [9.398, 11.548, 2.766], [11.895, 3.408, 11.91], [3.148, 3.966, 1.445], [9.017, 11.488, 9.55], [13.561, 7.171, 10.333], [1.52, 4.559, 12.176], [4.609, 7.475, 4.67], [13.668, 12.732, 2.872], [2.662, 7.573, 2.387], [13.085, 8.266, 3.739], [10.777, 0.669, 1.745], [1.774, 4.823, 5.245], [9.632, 6.667, 13.496], [5.755, 5.289, 12.621]]}}, "structure_relaxed_by_dft": {"cubic_cell_side_angstrom": 14.458, "positions_angstrom": {"Ga": [[5.725, 4.982, 4.559], [2.64, 1.516, 0.595], [14.225, 9.134, 8.61], [8.38, 2.66, 12.064], [8.158, 0.814, 0.81], [14.293, 2.51, 12.187], [5.153, 9.167, 10.453], [12.382, 12.104, 13.618], [9.852, 13.952, 10.374], [2.525, 10.185, 2.46], [12.305, 2.926, 5.793], [2.182, 6.046, 7.514], [7.707, 1.29, 5.9], [10.95, 7.118, 2.568]], "Ge": [[7.986, 0.289, 11.625], [14.442, 5.091, 8.599], [7.306, 7.96, 1.647], [3.22, 1.184, 4.452], [1.092, 1.301, 5.715], [9.263, 4.844, 6.241], [12.928, 9.013, 1.021], [5.439, 8.425, 14.4], [13.003, 13.736, 8.056], [13.457, 11.488, 5.27], [6.394, 9.081, 3.652], [12.426, 3.722, 9.347], [1.141, 2.709, 7.833], [9.625, 11.157, 6.706], [4.11, 9.624, 6.808], [10.964, 7.591, 9.386], [5.772, 11.551, 3.379], [11.395, 12.596, 1.443], [0.284, 10.707, 1.505], [0.22, 6.304, 2.864], [3.914, 5.875, 9.325], [0.289, 9.716, 12.252], [14.432, 3.761, 1.787], [10.839, 5.319, 8.193], [12.285, 5.859, 13.448], [3.789, 3.58, 3.951], [12.342, 1.684, 7.94], [9.355, 6.544, 4.433], [3.667, 6.708, 13.483], [4.994, 3.7, 10.18], [3.027, 2.68, 11.365], [12.392, 11.897, 9.839], [9.718, 8.668, 0.928], [6.736, 12.455, 8.715], [9.174, 8.382, 11.472], [7.492, 6.518, 10.891], [9.19, 14.196, 3.855]], "Te": [[13.724, 1.847, 3.874], [10.02, 2.982, 4.56], [3.359, 11.34, 4.769], [12.896, 5.507, 6.371], [4.342, 11.373, 9.278], [1.534, 8.529, 6.742], [7.551, 5.469, 2.715], [1.103, 1.129, 10.189], [0.607, 11.256, 9.915], [11.868, 9.207, 7.388], [3.795, 2.676, 7.656], [8.211, 8.669, 5.49], [0.004, 1.355, 0.081], [2.942, 14.102, 2.399], [2.951, 7.796, 11.05], [0.662, 12.089, 13.722], [6.767, 9.737, 12.458], [7.043, 12.331, 6.106], [11.426, 13.208, 5.955], [6.267, 0.42, 9.671], [0.778, 13.24, 6.635], [6.795, 4.172, 6.808], [4.698, 0.245, 6.419], [8.341, 3.263, 0.022], [4.077, 0.946, 12.992], [7.468, 13.334, 13.703], [12.152, 13.948, 11.688], [4.541, 10.85, 0.846], [11.792, 4.713, 1.444], [0.462, 7.328, 0.187], [6.774, 0.707, 3.013], [6.095, 7.365, 8.688], [12.031, 9.815, 12.455], [8.572, 4.296, 10.017], [9.823, 1.188, 8.378], [9.509, 11.483, 2.84], [11.789, 3.332, 11.904], [3.344, 3.92, 1.422], [9.105, 11.459, 9.529], [13.534, 7.187, 10.29], [1.404, 4.584, 12.222], [4.574, 7.432, 4.743], [13.718, 12.72, 2.843], [2.645, 7.522, 2.38], [13.061, 8.315, 3.752], [10.754, 0.658, 1.636], [1.696, 4.739, 5.204], [9.613, 6.637, 13.53], [5.78, 5.303, 12.531]]}}, "run_times": ["melt and quench on a learned NEP in LAMMPS, and an anneal on PET-MAD-S 1.6, 6 runs (100 atoms): 1,025 to 1,265 s each on 4 vCPUs (AMD EPYC).", "r²SCAN+rVV10 relaxation in VASP, 6 runs (100 atoms): 385 to 1,334 s each on 16 vCPUs (AMD EPYC).", "r²SCAN response to a field in VASP, 4 runs (100 atoms): 2,821 to 4,519 s each on 16 vCPUs (AMD EPYC, Intel Xeon).", "r²SCAN+rVV10 force constants in VASP, 3 runs (100 atoms): 419 to 1,071 s each on 16 vCPUs (AMD EPYC, Intel Xeon).", "r²SCAN+rVV10 elastic constants in VASP, 6 runs (100 atoms): 678 to 1,148 s each on 16 vCPUs (AMD EPYC, Intel Xeon).", "HSE06 levels in VASP, 4 runs (100 atoms): 185 to 253 s each on 16 vCPUs (AMD EPYC, Intel Xeon).", "r²SCAN optical spectrum in VASP, 4 runs (100 atoms): 449 to 793 s each on 16 vCPUs (AMD EPYC, Intel Xeon)."]}